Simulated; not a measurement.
{"formula": "U(PO4)F2", "space_group": "Pmmn", "property": "altermagnetism and spin splitting", "method": {"name": "r²SCAN+rVV10", "program": "dft", "known_error": "Its classing of a given order agreed with a second analysis for all 137 antiferromagnets in our tests, so it is as sure as the calculated order and structure."}, "notes": ["These values belong to the calculated collinear order, which may well not be the real one, and another order would have others.", "The values leave out spin–orbit coupling.", "The remaining notes are on the crystal's structure and ground state.", "A partly filled 5f shell has several states in r²SCAN, and a calculation can end in one that is up to 0.1 eV per atom above the lowest, with another gap and another ranking of the magnetic orders.", "The moments on uranium are the spins alone, without the orbital moment, which opposes the spin and is usually as large or larger. The real moments on uranium, and their order, may be quite different, or they may vanish.", "r²SCAN puts the filled 5f levels of uranium too high and the empty ones too low, so the real gap may be much wider than r²SCAN's, as it was by 1.5 to 2 eV in our tests of three dioxides.", "With spin–orbit coupling a gap in r²SCAN+rVV10 is usually too narrow, so it needn't be nearer the real one than the gap without.", "r²SCAN+rVV10 can choose the wrong magnetic order, or give one to a crystal that really has none."], "caution": "The crystal's structure or ground state is in some doubt; see the notes after the results.", "structure": {"origin_choice": 2, "cell": {"a": 5.6, "b": 6.859, "c": 7.048}, "sites": [["U", "2a", 0.25, 0.25, 0.2438], ["P", "2b", 0.25, 0.75, 0.0975], ["O", "4e", 0.25, 0.567, 0.2208], ["O", "4f", 0.5255, 0.25, 0.0291], ["F", "4f", -0.0031, 0.25, 0.4473]], "relaxed_in": "r²SCAN+rVV10", "starting_structure": "a calculated one from the Alexandria database"}, "values": {"is_altermagnet": false, "largest_spin_moment_within_a_sphere_μB": 0.84}, "ground_state": {"method": "r²SCAN+rVV10", "program": "dft", "energy_above_hull_meV_per_atom": 0, "magnetic_order": "antiferromagnetic", "kind_of_order_is_decided_in_this_method": false}, "notes_on_the_results": {"notes": ["In the calculated order, spins are opposed in 2/3 of the U–U pairs at 5.60 Å and in half at 5.71 Å. The real crystal's pattern can be another.", "It isn't an altermagnet, since a translation takes one spin's atoms to the other's, which makes the two spins' bands the same at every k-point. None of the orders that were searched is one.", "The remaining notes are on the crystal's structure and ground state.", "The magnetic order is undecided, since the lowest states are too close to rank with confidence.", "The gap depends on the order: in r²SCAN+rVV10 and on the same k-points, another state, with a net moment of 1.0 μB per formula unit, has a gap that is 0.10 eV narrower."]}}